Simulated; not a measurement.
{"formula": "KOs(PO4)2", "space_group": "R-3", "property": "altermagnetism and spin splitting", "method": {"name": "r²SCAN", "program": "dft", "known_error": "Its classing of a given order agreed with a second analysis for all 137 antiferromagnets in our tests, so it is as sure as the calculated order and structure."}, "notes": ["These values belong to the calculated collinear order, which may well not be the real one, and another order would have others.", "The values leave out spin–orbit coupling.", "The remaining notes are on the crystal's structure and ground state.", "With spin–orbit coupling a gap in r²SCAN is usually too narrow, so it needn't be nearer the real one than the gap without.", "The magnetic orders were compared without spin–orbit coupling, which is strong on Os, and can change which is lowest.", "r²SCAN can choose the wrong magnetic order, or give one to a crystal that really has none."], "caution": "The crystal's structure or ground state is in some doubt; see the notes after the results.", "values": {"is_altermagnet": false, "largest_spin_moment_within_a_sphere_μB": 1.34}, "structure": {"cell": {"a": 4.792, "c": 25.224}, "sites": [["K", "3a", 0, 0, 0], ["Os", "3b", 0, 0, 0.5], ["P", "6c", 0, 0, 0.235], ["O", "6c", 0, 0, 0.2937], ["O", "18f", 0.016, 0.3819, 0.8786]], "relaxed_in": "r²SCAN", "starting_structure": "a calculated one, made by putting other elements into a structure from the Materials Project or the Crystallography Open Database and relaxing it with the learned potential PET-OMat"}, "ground_state": {"method": "r²SCAN", "program": "dft", "energy_above_hull_meV_per_atom": 9, "magnetic_order": "antiferromagnetic"}, "notes_on_the_results": {"notes": ["In the calculated order, spins are opposed in 2/3 of the Os–Os pairs at 4.79 Å. The real crystal's pattern can be another.", "It isn't an altermagnet, since a translation takes one spin's atoms to the other's, which makes the two spins' bands the same at every k-point. None of the orders that were searched is one.", "The remaining notes are on the crystal's structure and ground state.", "A non-collinear magnetic order, of which none was calculated, is likely to be lower.", "Without a U, the gap in r²SCAN of a compound with moments on an open d shell can be several times too narrow."]}}